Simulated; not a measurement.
{"formula": "AlTaVO6", "space_group": "P4_2nm", "property": "altermagnetism and spin splitting", "method": {"name": "r²SCAN+U (U = 1 eV on V)", "program": "dft", "known_error": "Its classing of a given order agreed with a second analysis for all 137 antiferromagnets in our tests, and r²SCAN overstated the largest splitting by 40% in the one metal that we set against photoemission (Yang et al., arXiv:2405.12575)."}, "notes": ["These values belong to the calculated collinear order, which may well not be the real one, and another order would have others.", "A mean splitting is over a k-mesh with points where symmetry allows no splitting, which in our tests made it typically 5% too low, and can hide most of a small one.", "The remaining notes are on the crystal's structure and ground state.", "r²SCAN+U can choose the wrong magnetic order, or give one to a crystal that really has none.", "A U can give moments to a compound with one d electron that really has none, as it does the metal SrVO₃, and VO₂, whose ions really pair."], "caution": "Some of these results are doubtful; see the notes after them.", "structure": {"cell": {"a": 4.528, "c": 8.878}, "sites": [["Al", "2a", 0, 0, 0], ["Ta", "2a", 0, 0, 0.3383], ["V", "2a", 0, 0, 0.67], ["O", "4c", 0.1907, 0.1907, 0.8363], ["O", "4c", 0.2019, 0.2019, 0.1619], ["O", "4c", 0.2039, 0.2039, 0.4996]], "relaxed_in": "r²SCAN+U (U = 1 eV on V)", "starting_structure": "a calculated one from the Alexandria database"}, "values": {"is_altermagnet": true, "largest_spin_moment_within_a_sphere_μB": 0.82, "wave_type": "d", "mean_splitting_in_the_top_1_eV_of_filled_states_eV": 0.041, "mean_splitting_in_the_bottom_1_eV_of_empty_states_eV": 0.054, "largest_splitting_in_those_filled_states_eV": 0.176, "is_clearly_below_other_sorts_of_order": false, "best_other_order_less_best_altermagnet_meV_per_magnetic_atom": -0.1}, "ground_state": {"method": "r²SCAN+U", "program": "dft", "energy_above_hull_meV_per_atom": 24, "magnetic_order": "antiferromagnetic"}, "notes_on_the_results": {"notes": ["In the calculated order, spins are parallel out to 4.53 Å, and opposed in all of the V–V pairs at 5.47 Å and in none at 6.40 Å. The real crystal's pattern can be another.", "It is an altermagnet, of d-wave type. No translation or inversion takes one spin's atoms to the other's, but a fourfold screw rotation does. So the two spins' bands are split, with a sign that changes across two surfaces through Γ. Of the orders that were searched, the best that isn't an altermagnet lies within 0.5 meV per V of it, which is too close to rank. That compares the best order of each sort on the structure and k-points of the search's rougher runs, and so leaves out what each gains by relaxing. An order that alternates from cell to cell is no altermagnet. For each of the 5 distinct ways to double the cell, the one that is most like this order was also run, with no atom moved from this order's own relaxed structure. The lowest of those, which alternates across the (111) planes, lies within 0.5 meV per V of it, which is too close to rank. The energy that is given for the best other order counts the lowest of the doubled cells too.", "The splittings leave out spin–orbit coupling, and are between each band and the same band of the other spin at its k-point. The largest splitting found in the top 1 eV of the filled states is 0.18 eV, between −0.19 and −0.01 eV from the valence top, at a point near k = (0.21, 0.21, 0.5). Bands are paired in order of energy, which understates a splitting where they cross. Here k is in the reciprocal axes of the conventional cell."]}, "run_times": {"this_property": ["r²SCAN+U single point (18 atoms, 128 k-points, spin-polarised): 39 s on 4 vCPUs (AMD EPYC).", "r²SCAN+U single point, 5 runs (36 atoms, 64 k-points, spin-polarised): 10 to 28 s each on 16 vCPUs (AMD EPYC), summing to 1.8 min.", "Together these used 32 vCPU-minutes."]}}